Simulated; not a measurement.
{"film": "Ni2Al3", "face": "Ni₂Al₃(10-11)", "precursor": "Ni(CO)4", "co_reactants": ["AlCl3", "H2"], "about": "A calculated cycle of thermal atomic layer deposition (ALD), in growth on one face of the film itself, so it says nothing of nucleation on another material. Its values are calculated, and use a measurement only where they say so. The precursor and the process may never have been tried, and volatility wasn't calculated. * marks an adsorbed species, (g) a gas and (s) a solid. Formulas show which atoms are joined, and no multiple bonds.", "caveat": "In rev-vdW-DF2's tests of this slab with Cl, CO and an adatom, a finer k-mesh than the energies' moved an energy of adsorption by up to 0.01 eV (0.9%), a wider cell (where the site was the same) by 0.01 eV (0.9%), and more held layers by 0.04 eV (2.9%), where the percentages are of those energies' mean size.", "series": ["Thermal ALD on Ni₂Al₃(10-11) with AlCl3 and then H2, in which the metal's precursor changes", "Thermal ALD on Ni₂Al₃(10-11) from Ni(CO)4, in which the co-reactant changes", "Thermal ALD from Ni(CO)4 and AlCl3 and then H2, in which the film or its face changes"], "conditions": "Ni(CO)4 at 10 Pa for 2 s, then AlCl3 at 100 Pa for 10 s, then H2 at 100 Pa for 10 s, each followed by 5 s in vacuum. Single AlCl3 units are in equilibrium with larger molecules, which are taken to land as such units with no barrier.", "method": {"slab": "The slab was cut from the crystal at rev-vdW-DF2's lattice (a = 4.023, c = 4.895 Å), and is 8.5 Å thick, with its lowest 56% of atoms held and Al outermost. In rev-vdW-DF2 it had the lowest surface energy of 27 endings of 9 low-index faces that aren't polar, each in its smallest cell, at chemical potentials midway between those of the film's equilibria with its two neighbouring solids.", "dft": "Plane-wave PAW DFT in our DFT code. Each adsorbed fragment and each step was calculated alone on a slab about 11 to 14 Å wide. Learned potentials proposed poses and paths, and rev-vdW-DF2 gave the structures and the adsorbates' harmonic vibrations. r²SCAN+rVV10, optB88-vdW and RPBE are single points on those. optB88-vdW is close kin to rev-vdW-DF2, so their agreement shows little. RPBE has no dispersion, and can leave a molecule unbound on those structures, which acts as a false barrier to its landing, so its kinetics means little for bulky precursors.", "network": "The steps were listed by rule: the loss of each ligand, the scissions of small fragments, chosen transfers of H and of ligands, and the ways to volatile products. A step outside that list may be faster. A metal complex or silane that any of our cycles doses is taken only in the pose in which it lands, even where a step makes it on the face. Some have a form that is lower by 0.2 to about 2 eV, so such a step can be far too slow. No step here joins C* to C2*, which can matter. The co-reactant by itself runs on all this cycle's steps, which depend on the precursor's ligands, so its own deposit, and whether growth counts as self-limited, can differ greatly between cycles on one face.", "rates": "Harmonic transition-state theory, on the adsorbates' own modes less a saddle's lowest, with those under 50 cm⁻¹ raised to that, and ideal gases with their full entropy. There's no tunnelling, and equivalent paths count once. Diffusion and a molecule's landing in its adsorbed state are assumed to have no barrier. An atom joins or leaves a solid, with no barrier, as a bare adatom. On a flat face a lone one usually lies well above the solid, so the last ligand may leave more easily at a real step or island. A metal atom can also do so with one of the face's O, as at a kink, and in a further run with one halogen. Either can give etching, which may or may not be real. Where DFT's layers of a compound film's own elements, or of Al or Zn, gather into islands, atoms also pass straight between those and the solids, which can speed etching as well as growth, though a step's values are a lone adatom's. Other atoms first have to leave theirs.", "simulation": "Our own mean-field rate equations, with 15 sites a nm² and nothing fitted to measurements, ran from the clean face for up to 100 cycles. Residues can go on building up for thousands, so even a growth that isn't marked as still changing may later fall, or stop. By-products never return, one with a metal, Si or B but no C or H leaves no faster than its vapour pressure in that functional allows (where it isn't also a reactant, and the calculated solids and 100 Pa of O2 can make it up; RPBE's is often many powers of ten above the others', and can give false etching), and the face keeps its structure. In a cycle, residues stay on top and block the face, and a solid that their chemical potentials favour is only noted. The precursor was also run by itself, on the steps that all its cycles on this face share, and once more with its metal's carbides, nitrides, oxides and phosphides free to grow and one atomic layer of the film within reach. Any carbon of its own can also become graphite, with no barrier, in a third such run, and in no other. In those three its own O, and its N except on a nitride, are crowded as its other fragments are. No other solid has a surface of its own, so the model can miss the growth of an oxide that ends a real window. The cycles ended sooner only where they repeated exactly, or were very slow to integrate. Any others are marked as still changing if their deposit varied by over 5% plus 0.005 atoms a nm² in the last 30, unless they swing. A swing's mean can depend on the time steps. The metal and each calculated compound of the film's two elements can grow, with no barrier to nucleation or to mixing, though a bare metal atom reaches a compound only through its pure solid, and one atomic layer of the earlier film can react in each cycle, or in the whole of a reactant's run by itself. Many windows rest on that depth. Bare foreign adatoms that are under 1e-20 a site name no solid, unless the face also holds islands of them, or bare carbon chains.", "crowding": "A fragment's binding weakens as in DFT's layers of it, or of one with the same two or more atoms other than H, and steeply beyond the densest, which a small cell can make too sharp for a large ligand. Any other, and NH3, is raised by the layer's spreading pressure times its van der Waals footprint, and if it's volatile by at most its binding. Any attraction in DFT's layers is left out, unless single atoms gather into islands. A gas with a calculated vapour pressure counts as volatile above 1e-4 Pa, a sharp switch that can itself start or stop the growth. Only this cycle's own layers lend their curves, so another cycle on this face may crowd the same fragment differently. A molecule that may lie on top of the layer takes almost no room, so one that evaporates slowly can pile up past a layer. A metal complex's saddle is raised as its reactants are, and any other by the mean of its two sides. There are no hydrogen bonds between unlike species, so NH3 and H2O are hindered too much. In 5678 of our rev-vdW-DF2 calculations of a fragment or a saddle in a layer of another, made after this rule was chosen, the mean rise was 0.52 eV, and 0.80 eV by this rule, whose mean error was 0.50 eV (77% of the rises' mean size). 40% of those layers were of O, CO, Cl or F, and 75% on pure metals. A full layer can jam, since a step's products need their whole size in it, which can give a false lack of growth. Growth can be very sensitive to those sizes: making one residue 7% smaller cut one cycle's a hundredfold, and giving fragments that differ only in H their own sizes, in place of one, moved some onsets by over 200 K, in several functionals alike. The model also assumes that H crowds only H, that bare metal atoms crowd only each other, that a co-reactant's own O, N, halogen, Si, B, Al or Zn species crowd only each other (but for O beside a halide or oxide precursor), and that all the rest crowd each other. In DFT's layers those groups do crowd each other. The assumption stands in for a real layer's defects and for reactions on top of it, so the groups' amounts can add up to more than a real face holds. One further run has a single group."}, "checks_against_measurements": ["This model missed our pass mark against published processes (70% of each outcome right, and temperatures within 50 K, better than guessing their median and 75% in order). So did an earlier version, whose cases guided its changes. It ran at its own doses, on flat faces, and is fitted to no case, but wasn't built blind to any. Growth counted, self-limited or not, at any temperature that the paper tried, unless one foreign solid stayed favoured. The figures are rev-vdW-DF2's. Its new cases are too few for a pass. Of 6 processes that grew the metal, it grew it in 3, but all of those are just old cases with one more dose. In 6 that grew an oxide or a nitride, it grew no metal, but nothing else either. For 7 precursors, its temperatures of decomposition were a mean 219 K from the published ones (42% of the absolute temperature; +162 K with its sign), or 120 K (23%; +40 K) if their carbon can become graphite, against 85 K for guessing their median. Many of the published ones are only upper bounds, and one is disputed. On the old cases, which are no test of the changes, it grew the metal in 19 of the 24 that did (RPBE in 4, and rev-vdW-DF2 in 2 if every adsorbate crowds every other), and wrongly in 3 of the 11 that didn't. It was off by 78 K (16%; +58 K) in 18 lowest reported temperatures of growth, against 47 K for guessing, and by 267 K (50%; +255 K) in 8 of decomposition, or 126 K (24%; +37 K) with graphite, against 86 K. Temperatures outside 50 to 650 °C count as those ends, and without graphite 9 of the 15 precursors didn't decompose below 650 °C. Most of the processes that grew the metal burn the ligands of Ru, Rh or Ir, and none confirms the model's growth from a chloride, or of a silicide or an aluminide.", "The model also missed our pass mark on published processes for Co, Cu, Ni, Pt, W and four nitrides, with no silicide or aluminide among them. They were listed beforehand, but the model was then changed after runs on closely related cycles, and a few weren't calculated. In rev-vdW-DF2 it grew the metal in 13 of 15 that did (7 if every adsorbate crowds every other, and 4 in RPBE), though two of those were only a Cu precursor's own decomposition. The count stayed at 13 until more of nitrogen's steps were added, which made it 14, but that came after these results had been seen, so the gain is no test. It grew the metal in just 2 of 12 more that had been set aside as poorer tests. It grew a conducting nitride in 2 of 10 that did, and only from 450 °C. Of 28 that gave an oxide, another nitride or nothing, it wrongly grew the conductor in 11 (4 with that crowding), and nothing in 14. With O₂ or O₃ as the only co-reactant, all 12 processes of Co, Cu, Ni and W really gave oxides, but it gave the metal in 7. It was off by a mean 122 K (23% of the absolute temperature; +89 K with its sign) in 11 lowest reported temperatures of growth, most of all on the nitrides, against 79 K for guessing their median. In 11 temperatures of decomposition, many only bounds and none on Cu or Ni, it was off by 264 K (51%; +264 K), or 135 K (26%; +84 K) with graphite, against 66 K. Those figures count as 650 °C the 2 that didn't grow below that, and the 7 that didn't decompose (1 with graphite).", "Against the tabulated enthalpies of 26 whole reactions of 12 precursors (halides, carbonyls and RuO₄), for each molecule of precursor, the mean absolute error was 1.57 eV (47% of the mean size) in rev-vdW-DF2, 1.59 (47%) in r²SCAN+rVV10, 1.94 (57%) in optB88-vdW and 1.76 (52%) in RPBE. Every one was too far uphill in every method, so the methods' spread doesn't show this error. VASP repeated three of them in all but RPBE, and was a further 0.05 to 0.36 eV uphill (2% to 13% of the error). In rev-vdW-DF2, 93 differences between them of over 0.3 eV (5.1 on average) were 15% off, and 95% had the right sign. So rev-vdW-DF2 missed our pass mark (0.5 eV and 15%). For 3 that burn two precursors' ligands, the mean absolute error was 5.53 eV (8.9% of the mean size) in rev-vdW-DF2, 4.46 (7.1%) in r²SCAN+rVV10, 5.67 (9.1%) in optB88-vdW and 4.88 (7.8%) in RPBE. So rev-vdW-DF2 missed our pass mark (the same).", "Against 15 barriers of small molecules on Ru, Rh, Ir and NiAl, derived from measurements (three are those of functionals that match molecular beams, one of them RPBE), the mean absolute error was 0.41 eV (46% of the mean size) in rev-vdW-DF2, 0.50 (55%) in r²SCAN+rVV10, 0.35 (39%) in optB88-vdW and 0.16 (18%) in RPBE. On average rev-vdW-DF2 put the 7 from the gas 0.56 eV (77%) too low, the 5 splittings on the surface 0.29 eV (31%) too low and the 3 recombinations 0.28 eV (22%) too high. In rev-vdW-DF2, 29 differences between them of over 0.2 eV (0.87 on average) were 58% off, and 86% had the right sign. So rev-vdW-DF2 missed our pass mark (0.2 eV and 25%, with differences under 50% off and 85% right in sign). RPBE met it. Trends between faces are barely tested. No measured case had a halogen, a precursor or a large ligand, or was on Mo or a silicide.", "Against 9 binding energies of H, O and small molecules on Ru, Rh and Ir, derived from measurements, the mean absolute error was 0.33 eV (29% of the mean size) in rev-vdW-DF2, 0.49 (43%) in r²SCAN+rVV10, 0.33 (29%) in optB88-vdW and 0.29 (25%) in RPBE. In rev-vdW-DF2, all of them were too strong. RPBE's error is mostly that of NH₃ and two alkanes, which it binds too weakly or not at all. In rev-vdW-DF2, 7 differences between them of over 0.2 eV (0.61 on average) were 25% off, and 100% had the right sign. So rev-vdW-DF2 missed our pass mark (0.2 eV and 25%, with differences under 50% off and 85% right in sign). Trends between faces are barely tested. No measured case had a halogen, a precursor or a large ligand, or was on Mo or a compound."], "this_network": {"fragments": 52, "steps": {"with a saddle": 73, "with no saddle on their lowest proposed path": 1, "with an estimated top": 1, "dropped, since a fragment of theirs falls apart by itself": 1}, "layers": 14}, "how_steps_are_given": "Each functional's list is the reaction energy and the barrier (electronic, in eV), and log10 of the rate constant per second at 200, 300 and 400 °C. All are for the bare face, and count from reactants that lie apart, so crowding changes them. A rate is the constant times each reactant's coverage, and a landing's is for one site at its dose's pressure. The bonds and the prefactor are rev-vdW-DF2's, and the prefactor goes with the electronic barrier at 300 °C. The lists of fastest steps rank only scissions, chosen transfers and desorption, and not additions or most other reverse steps, which may be faster.", "cycle": {"simulation": "rev-vdW-DF2's at 75 °C", "outcome": "unlimited growth, off the film's composition, with solid C favoured", "its last cycle's balance for each Ni atom, to two figures, without traces but with side reactions, which an endless supply of gas can make huge": "Ni(CO)4(g) → Ni(s) + 4 CO(g)", "route": "One closed route along that cycle's net flows, for one unit of Ni. Others run beside it, so its net reaction needn't be the balance. On balance this route takes up no AlCl3 and H2.", "net": {"reaction": "Ni(CO)4(g) → Ni(s) + 4 CO(g)", "electronic energy, and free energy at 200, 300 and 400 °C with each gas at 1 bar, in eV": {"rev-vdW-DF2": [2.85, 0.69, 0.28, -0.12], "r²SCAN+rVV10": [2.96, 0.81, 0.4, 0.0], "optB88-vdW": [2.76, 0.6, 0.19, -0.21], "RPBE": [2.65, 0.5, 0.09, -0.31]}, "agreement": "The functionals agree on the sign at 300 °C, where they differ by up to 0.31 eV, or 129% of its mean size.", "by_other_methods": {"about": "Enthalpy at 298 K, partly from measurement. The gases and the solid's free atoms are in each method, in Gaussians, with rev-vdW-DF2's vibrations. The atoms condense by their elements' measured enthalpies of sublimation (CRC Handbook, 2000), and a compound forms from its elements in rev-vdW-DF2. It has no spin–orbit coupling, whose lowering of a heavy atom would put deposition further downhill. No rate or simulation uses it. Against the tabulated enthalpies of 12 reductions of gaseous halides and oxides by H₂, the mean absolute error was 0.46 eV (20% of the mean size) in ωB97M-V, 0.55 (23%) in ωB97M(2) and 0.35 (15%) in CCSD(T). So ωB97M-V missed our pass mark (0.5 eV and 15%). On the 26 reactions by which the slabs' methods were checked, the mean absolute error was 0.72 eV (21% of the mean size) in ωB97M-V, 0.85 (25%) in ωB97M(2) and 0.32 (9.4%) in CCSD(T). On the 3 that burn ligands, the mean absolute error was 1.68 eV (2.7% of the mean size) in ωB97M-V, 1.68 (2.7%) in ωB97M(2) and 0.32 (2.1%) in CCSD(T) (on the 1 that gave a value). No scored case had Rh or Ir. The double hybrid ωB97M(2) can break down on Ni and Co complexes: it gives 4.0 eV for Ni(CO)4 → Ni + 4 CO, over twice CCSD(T)'s 1.9. No scored case had Co.", "enthalpy_at_25_°C_eV": {"CCSD(T)": 1.86, "ωB97M-V": 0.74, "ωB97M(2)": 4.01}}}, "doses": [{"dose": "Ni(CO)4", "sum": "Ni(CO)4(g) → Ni(s) + 4 CO(g)", "steps": [{"step": "Ni(CO)4(g) → Ni(CO)4*", "rev-vdW-DF2": [-2.14, 0.0, 3.8, 3.7, 3.7], "r²SCAN+rVV10": [-2.46, 0.0, 3.8, 3.7, 3.7], "optB88-vdW": [-2.34, 0.0, 3.8, 3.7, 3.7], "RPBE": [-0.37, 0.0, 1.5, 0.8, 0.4]}, {"step": "Ni(CO)4* → Ni(CO)3* + CO*", "rev-vdW-DF2": [-0.7, 9.8, 10.2, 10.5], "r²SCAN+rVV10": [-0.89, 0.19, 10.3, 10.7, 10.9], "optB88-vdW": [-0.61, 0.26, 9.5, 10.0, 10.3], "RPBE": [-0.83, 9.9, 10.3, 10.6], "bonds_at_the_saddle": "Ni–C 2.79 Å", "log10_prefactor": 12.3}, {"step": "Ni(CO)3* → Ni(CO)2* + CO*", "rev-vdW-DF2": [-0.75, 0.26, 10.2, 10.6, 11.0], "r²SCAN+rVV10": [-0.86, 0.33, 9.4, 10.0, 10.5], "optB88-vdW": [-0.79, 0.27, 10.1, 10.6, 10.9], "RPBE": [-0.78, 0.19, 10.9, 11.3, 11.5], "bonds_at_the_saddle": "Ni–C 2.67 Å", "log10_prefactor": 13.0}, {"step": "Ni(CO)2* → Ni(CO)* + CO*", "rev-vdW-DF2": [0.27, 0.85, 4.0, 5.5, 6.6], "r²SCAN+rVV10": [0.31, 1.1, 1.4, 3.4, 4.8], "optB88-vdW": [0.19, 0.81, 4.4, 5.9, 6.9], "RPBE": [0.59, 0.83, 4.2, 5.7, 6.8], "bonds_at_the_saddle": "Ni–C 2.67 Å", "log10_prefactor": 13.0}, {"step": "Ni(CO)* → Ni* + CO*", "rev-vdW-DF2": [0.51, 0.95, 2.9, 4.6, 5.8], "r²SCAN+rVV10": [0.51, 1.1, 1.2, 3.2, 4.7], "optB88-vdW": [0.42, 0.89, 3.5, 5.1, 6.2], "RPBE": [0.84, 0.94, 3.0, 4.7, 5.9], "bonds_at_the_saddle": "Ni–C 2.59 Å", "log10_prefactor": 12.9}, {"step": "CO* → CO(g)", "times": "4", "rev-vdW-DF2": [1.4, 1.4, 2.3, 4.8, 6.5], "r²SCAN+rVV10": [1.64, 1.64, -0.2, 2.7, 4.8], "optB88-vdW": [1.44, 1.44, 1.9, 4.5, 6.3], "RPBE": [0.75, 0.75, 9.2, 10.5, 11.4], "log10_prefactor": 17.1}, {"step": "Ni* → Ni(s)", "reaction_energy_eV": {"rev-vdW-DF2": 0.06, "r²SCAN+rVV10": -0.2, "optB88-vdW": 0.13, "RPBE": 0.2}}]}]}, "competing_reactions": {"fastest_steps_of_each_reactant_and_ligand": {"Ni(CO)4*": [{"step": "Ni(CO)4* → Ni(CO)3* + CO*", "values": "as above"}, {"step": "Ni(CO)4* → Ni(CO)4(g)", "rev-vdW-DF2": [2.14, 2.14, -3.6, 0.4, 3.2], "r²SCAN+rVV10": [2.46, 2.46, -6.9, -2.4, 0.8], "optB88-vdW": [2.34, 2.34, -5.7, -1.3, 1.7], "RPBE": [0.37, 0.37, 13.0, 13.1, 13.1], "log10_prefactor": 19.3}], "AlCl3*": [{"step": "AlCl3* → AlCl2* + Cl*", "rev-vdW-DF2": [0.09, 0.48, 8.0, 8.9, 9.5], "r²SCAN+rVV10": [0.19, 0.53, 7.4, 8.4, 9.1], "optB88-vdW": [0.11, 0.49, 7.8, 8.7, 9.4], "RPBE": [-0.02, 0.45, 8.2, 9.1, 9.7], "bonds_at_the_saddle": "Al–Cl 3.31 Å", "log10_prefactor": 13.1}, {"step": "AlCl3* → AlCl3(g)", "rev-vdW-DF2": [2.56, 2.56, -10.1, -5.6, -2.4], "r²SCAN+rVV10": [2.66, 2.66, -11.2, -6.4, -3.1], "optB88-vdW": [2.65, 2.65, -11.0, -6.3, -3.0], "RPBE": [1.81, 1.81, -2.1, 1.0, 3.2], "log10_prefactor": 17.0}], "H2*": [{"step": "H2* → H2(g)", "rev-vdW-DF2": [0.05, 0.05, 11.5, 11.4, 11.3], "r²SCAN+rVV10": [0.05, 0.05, 11.5, 11.4, 11.3], "optB88-vdW": [0.06, 0.06, 11.3, 11.3, 11.2], "RPBE": [-0.01, 0.0, 12.1, 11.9, 11.8], "log10_prefactor": 11.8}, {"step": "H2* → 2 H*", "rev-vdW-DF2": [-0.8, 8.2, 8.4, 8.6], "r²SCAN+rVV10": [-0.92, 0.27, 7.9, 8.2, 8.4], "optB88-vdW": [-0.87, 0.26, 8.0, 8.3, 8.5], "RPBE": [-0.73, 0.32, 7.3, 7.7, 8.0], "bonds_at_the_saddle": "H–H 0.92 Å", "log10_prefactor": 10.6}], "CO*": [{"step": "CO* → C* + O*", "rev-vdW-DF2": [-2.45, 0.53, 7.4, 8.4, 9.0], "r²SCAN+rVV10": [-2.65, 0.62, 6.4, 7.5, 8.3], "optB88-vdW": [-2.54, 0.45, 8.2, 9.0, 9.6], "RPBE": [-2.36, 0.56, 7.0, 8.1, 8.8], "bonds_at_the_saddle": "C–O 2.07 Å", "log10_prefactor": 13.0}, {"step": "CO* → CO(g)", "values": "as above"}]}, "the_precursor_alone": {"about": "One dose and purge of the precursor on the clean face at 400 °C, in rev-vdW-DF2's simulation.", "gases_given_off_less_taken_up_per_nm2": {"CO(g)": 140000, "Ni(CO)4(g)": -35000}, "left_on_each_nm2": {"Ni*": 12, "C*": 2.6, "O*": 2.6}, "one_of_its_routes": "Ni(CO)4(g) → Ni(s) + 4 CO(g)", "steps": [{"step": "Ni(CO)4(g) → Ni(CO)4*", "values": "as above"}, {"step": "Ni(CO)4* → Ni(CO)3* + CO*", "values": "as above"}, {"step": "Ni(CO)3* → Ni(CO)2* + CO*", "values": "as above"}, {"step": "Ni(CO)2* → Ni(CO)* + CO*", "values": "as above"}, {"step": "Ni(CO)* → Ni* + CO*", "values": "as above"}, {"step": "CO* → CO(g)", "times": "4", "values": "as above"}, {"step": "Ni* → Ni(s)", "values": "as above"}]}, "by_thermodynamics": {"about": "Each reactant's most favourable overall reaction by itself or with the film, whatever its rate, among the calculated solids and this network's gases, by rev-vdW-DF2's free energy at 300 °C.", "Ni(CO)4": {"reaction": "11/3 Ni2Al3(s) + Ni(CO)4(g) → 4/3 Al2O3(s) + 25/3 NiAl(s) + 4 C(s)", "electronic energy, and free energy at 200, 300 and 400 °C with each gas at 1 bar, in eV": {"rev-vdW-DF2": [-15.42, -13.71, -13.37, -13.03], "r²SCAN+rVV10": [-16.81, -15.1, -14.76, -14.42], "optB88-vdW": [-15.7, -13.98, -13.65, -13.3], "RPBE": [-11.75, -10.04, -9.71, -9.36]}, "agreement": "The functionals agree on the sign at 300 °C, where they differ by up to 5.05 eV, or 39% of its mean size."}, "AlCl3": {"reaction": "AlCl3(g) → 1/2 [AlCl3]2(g)", "electronic energy, and free energy at 200, 300 and 400 °C with each gas at 1 bar, in eV": {"rev-vdW-DF2": [-0.63, -0.22, -0.14, -0.06], "r²SCAN+rVV10": [-0.72, -0.3, -0.15], "optB88-vdW": [-0.65, -0.16, -0.08], "RPBE": [-0.46, -0.05, 0.03, 0.11]}}, "H2": "none"}, "decomposition_in_the_gas": {"method": "Single points in Gaussian bases in our DFT code, on PBE0-D3(BJ) structures, for the single steps that a search with the learned potential OrbMol-v2 found likeliest. Saddles have transition-state theory's rates, and bonds that break without one a ceiling, from rejoining at every collision. The rates are for 10 Pa of the vapour in 100 Pa of N2, and are forward ones alone, so less is lost where the products rejoin. Surfaces, chains and routes of several steps aren't counted, and can be far faster. Against 5 measured rates of silanes' and aluminium alkyls' eliminations at high pressure, the rates were off by a mean factor of 18.1 in ωB97M-V, 19.8 in PBE0-D3(BJ) and 86.0 in r²SCAN-D4. As free-energy barriers, in ωB97M-V, 8 differences between them of over 0.2 eV (0.68 on average) were 29% off, and 100% had the right sign. So ωB97M-V missed our pass mark (tenfold, with differences under 50% off and 85% right in sign). No transition metal's rate was checked, nor the slowing at low pressure. These rates aren't in the simulation.", "Ni(CO)4": {"fastest_at_400_°C": "Ni(CO)4 → Ni(CO)3 + CO", "doubts": ["Some of these results are doubtful; see the notes after them."], "log10 of a ceiling on the calculated channels' forward rate per second at 200, 300 and 400 °C": {"ωB97M-V": [4.4, 5.4, 6.0], "PBE0-D3(BJ)": [3.4, 4.7, 5.5], "r²SCAN-D4": [1.8, 3.6, 4.7], "ωB97M(2)": [0.3, 2.5, 3.9], "CCSD(T)": [2.6, 4.2, 5.1]}, "notes_on_the_results": {"doubts": ["ωB97M-V's energy of Ni(CO)4 → Ni(CO)3 + CO is 29 kJ/mol below CCSD(T)'s 131 (both electronic), so the main value is unsure."]}}, "AlCl3": {"fastest_at_400_°C": "AlCl3 → AlCl2 + Cl", "log10 of a ceiling on the calculated channels' forward rate per second at 200, 300 and 400 °C": {"ωB97M-V": [-40.4, -30.4, -24.0], "PBE0-D3(BJ)": [-38.6, -28.8, -22.6], "r²SCAN-D4": [-38.8, -29.1, -22.9], "ωB97M(2)": [-39.3, -29.6, -23.4], "CCSD(T)": [-39.3, -29.6, -23.4]}, "notes_on_the_results": {"doubts": ["The splitting of Al2Cl6 isn't counted as decomposition. In ωB97M-V, 0.134% of the formula units in 10 Pa are single AlCl3 at 100 °C, and 99.8% at 400 °C. The total lacks their reactions with each other, and the oligomers' own channels."]}}, "H2": {"fastest_at_400_°C": "H2 → 2 H", "log10 of a ceiling on the calculated channels' forward rate per second at 200, 300 and 400 °C": {"ωB97M-V": [-39.8, -31.6, -25.8], "PBE0-D3(BJ)": [-38.0, -30.1, -24.5], "r²SCAN-D4": [-39.4, -31.3, -25.6], "ωB97M(2)": [-39.8, -31.6, -25.8], "CCSD(T)": [-40.2, -31.9, -26.1]}}}}, "simulated_growth": {"about": "Simulated every 25 °C. Growth is the metal's atoms a nm² in the last cycle, and counts from 0.15. It's unlimited, as in chemical vapour deposition, if it's over 30 or if a dose of the precursor by itself still deposits over a quarter as much after 200 to 1,900 s of it, on the shared steps, which lack any traps or routes that this cycle's add. That deposit may then still be changing, by tenfold or more. What one reactant deposits otherwise is named at about that share, and etching is a net loss of the metal. Such rates assume an endless supply of gas. Self-limited growth needn't be saturated, since the cycle may clear the residues that stop a reactant by itself. A window is where growth is self-limited, the metal's share of the deposit is within 9 at.% of the film's, the precursor doesn't go on depositing with its residues, and no foreign solid is named. One is named only if it's favoured at the end of every dose (in unlimited growth, of the precursor's), among the elements and the incomplete set of compounds, nearly all binary, that were calculated. The face also has to hold over one atom a nm² of each of its foreign elements, even if only in whole ligands, so a solid may be favoured within a window too. Of several, the one that gains most for each of its atoms is named, though another may be more stable. All four functionals put every checked deposition from a halide, a carbonyl or RuO4 too far uphill, by about half of its enthalpy's mean size, so a lack of growth, or etching, may be false even where they agree.", "doubt": "Any metal from the precursor by itself grows at this compound face's rates, though it would soon cover the face, so such growth may be false. The precursor's carbon has no sink in the model's main runs, so any that stays shuts the face, and limits the growth by assumption. A lack of deposition by the precursor alone, or a window's upper end, is therefore no sign that it's stable. In the other limit, if its carbon can also become graphite with no barrier, which may be too easy, the precursor alone first goes on depositing at 75 °C in rev-vdW-DF2. Only bare C atoms and chains become graphite, so any other fragments can jam the face, and delay that by over 100 K.", "rev-vdW-DF2": {"outcomes": {"50 °C": "no growth of Ni2Al3, with solid C favoured", "75 to 275 °C": "unlimited growth, off the film's composition, with solid C favoured", "300 to 325 °C": "unlimited growth, off the film's composition, with solid C favoured; the precursor by itself deposits more if its residues can form Ni3C (which is unstable to its elements at 300 °C, and so stands for an impure film)", "350 to 650 °C": "unlimited growth, off the film's composition, with solid C favoured"}, "°C": [100, 150, 200, 250, 300, 350, 400], "Ni in a cycle": [4.4, 64, 280, 740, 2700, 1100, 460], "Al in a cycle": [0, 0, 0, 0, 0, 0.012, 0.055], "Ni from the precursor alone, with no sink for its carbon": [5.0, 75, 480, 2000, 3700, 1200, 430], "the same if its residues can form solids": [5.3, 81, 530, 1700, 6000, 280, 3.3], "Ni from the precursor alone, if its residues can form solids, and its carbon graphite, with no barrier": [5.0, 74, 480, 1700, 5900, 270, 3.3], "still_changing_in_the_last_cycle": "50, 200 to 350 and 525 to 625 °C", "earlier_cycles_that_did_grow_where_the_last_doesn't,_if_ten_or_more": {"50 °C": 16}, "C left in broken ligands by its first dose": [0.85, 1.3, 1.3, 1.3, 1.5, 1.5, 2.6], "at_50_°C_where_the_cycles_give_no_growth": {"left_on_each_nm2": {"NiCl2*": 3.6, "Ni(CO)2*": 3.5, "H*": 2.3, "Ni*": 2.0}}}, "r²SCAN+rVV10": {"outcomes": {"50 to 125 °C": "no growth of Ni2Al3, with solid C favoured", "150 to 325 °C": "unlimited growth, off the film's composition, with solid C favoured", "350 to 400 °C": "unlimited growth, off the film's composition, with solid C favoured; the precursor by itself deposits more if its residues can form Ni3C (which is unstable to its elements at 300 °C, and so stands for an impure film)", "425 to 650 °C": "unlimited growth, off the film's composition, with solid C favoured"}, "°C": [100, 150, 200, 250, 300, 350, 400], "Ni in a cycle": [0.026, 0.75, 5.7, 43, 460, 3600, 5400], "Al in a cycle": [0.025, 0, 0, 0, 0, 0, 0.011], "Ni from the precursor alone, with no sink for its carbon": [0, 0.92, 17, 200, 1900, 8300, 1700], "the same if its residues can form solids": [0, 0.84, 19, 150, 1400, 11000, 2700], "Ni from the precursor alone, if its residues can form solids, and its carbon graphite, with no barrier": [0, 0.82, 17, 150, 1400, 11000, 2700], "still_changing_in_the_last_cycle": "125, 200 to 425 and 625 to 650 °C", "earlier_cycles_that_did_grow_where_the_last_doesn't,_if_ten_or_more": {"125 °C": 53}, "C left in broken ligands by its first dose": [0.1, 0.64, 1.2, 1.4, 1.6, 1.5, 1.5], "at_125_°C_where_the_cycles_give_no_growth": {"left_on_each_nm2": {"Ni*": 4.9, "NiCl2*": 3.6, "Ni(CO)2*": 3.2, "H*": 1.2}, "most_limiting_step": "Ni(CO)2* → Ni(CO)* + CO*, in the dose and purge of Ni(CO)4. Its barrier on the bare face is 1.10 eV. Made ten times faster both ways, it raises the growth a few cycles later from 0.16 to 0.41, the most of 5 tried that pile up no residue. Over the last 20 of 200 more cycles the mean growth is 0.37 with that haste, and 0.14 without."}}, "optB88-vdW": {"outcomes": {"50 to 275 °C": "unlimited growth, off the film's composition, with solid C favoured", "300 °C": "unlimited growth, off the film's composition, with solid C favoured; the precursor by itself deposits more if its residues can form Ni3C (which is unstable to its elements at 300 °C, and so stands for an impure film)", "325 to 400 °C": "unlimited growth, off the film's composition, with solid C favoured", "425 to 450 °C": "unlimited growth, off the film's composition", "475 to 650 °C": "unlimited growth, off the film's composition, with solid C favoured"}, "°C": [100, 150, 200, 250, 300, 350, 400], "Ni in a cycle": [21, 240, 82, 210, 270, 1200, 4500], "Al in a cycle": [0, 0, 0, 0, 0, 0, 0.022], "Ni from the precursor alone, with no sink for its carbon": [22, 310, 1600, 5300, 25, 2.4, 2.3], "the same if its residues can form solids": [24, 350, 1500, 140, 230, 1.9, 0.68], "Ni from the precursor alone, if its residues can form solids, and its carbon graphite, with no barrier": [21, 300, 1300, 140, 200, 1.9, 0.67], "still_changing_in_the_last_cycle": "175 to 200, 275 to 325, 400 to 475 and 625 °C", "C left in broken ligands by its first dose": [1.5, 1.7, 1.7, 1.8, 2.0, 2.6, 3.2]}, "RPBE": {"outcomes": {"50 to 100 °C": "no growth of Ni2Al3, with solid C favoured", "125 to 250 °C": "no growth of Ni2Al3", "275 to 425 °C": "self-limited growth, off the film's composition", "450 to 525 °C": "no growth of Ni2Al3", "550 to 575 °C": "etching", "600 to 650 °C": "etching; a dose converts or removes nearly all of the main solid within reach, so the amounts may depend on that assumed depth"}, "°C": [100, 150, 200, 250, 300, 350, 400], "Ni in a cycle": [0, 0, 0.075, 0.11, 0.21, 0.2, 0.18], "Al in a cycle": [0, 0, 0, 0, 0, 0, 0], "Ni from the precursor alone, with no sink for its carbon": [0, 0.025, 0.025, 0.036, 0.028, 0.029, 0.025], "Ni from the precursor alone, if its residues can form solids, and its carbon graphite, with no barrier": [0, 0.029, 0.025, 0.05, 0.034, 0.029, 0.028], "still_changing_in_the_last_cycle": "200 to 350 °C", "earlier_cycles_that_did_grow_where_the_last_doesn't,_if_ten_or_more": {"225 °C": 29, "250 °C": 42}, "C left in broken ligands by its first dose": [0.088, 0.057, 0.02, 0.009, 0, 0, 0], "at_250_°C_where_the_cycles_give_no_growth": {"left_on_each_nm2": {"Ni*": 12, "NiCl2*": 3.5, "O*": 0.57, "CH*": 0.56}, "most_limiting_step": "Ni(CO)4* → Ni(CO)3* + CO*, in the dose and purge of Ni(CO)4. Its barrier on the bare face is 0.23 eV. Made ten times faster both ways, it raises the growth a few cycles later from 0.099 to 0.36, the most of 4 tried that pile up no residue. Over the last 20 of 200 more cycles the mean growth is 0.23 with that haste, and 0.048 without."}}, "rev-vdW-DF2, if every adsorbate crowds every other": {"50 °C": "no growth of Ni2Al3, with solid C favoured", "75 to 100 °C": "no growth of Ni2Al3", "125 to 275 °C": "no growth of Ni2Al3, with solid C favoured", "300 to 450 °C": "no growth of Ni2Al3, with solid Al2O3 favoured; the precursor by itself deposits more if its residues can form Ni3C (which is unstable to its elements at 300 °C, and so stands for an impure film)", "475 to 550 °C": "no growth of Ni2Al3; the precursor by itself deposits more if its residues can form Ni3C (which is unstable to its elements at 300 °C, and so stands for an impure film)", "575 to 625 °C": "no growth of Ni2Al3", "650 °C": "etching"}, "rev-vdW-DF2, if a metal atom can join or leave the film with one halogen, as at a kink": {"50 °C": "no growth of Ni2Al3, with solid C favoured", "75 to 275 °C": "unlimited growth, off the film's composition, with solid C favoured", "300 to 325 °C": "unlimited growth, off the film's composition, with solid C favoured; the precursor by itself deposits more if its residues can form Ni3C (which is unstable to its elements at 300 °C, and so stands for an impure film)", "350 to 650 °C": "unlimited growth, off the film's composition, with solid C favoured"}}, "one_simulated_cycle": {"about": "Cycle 100 of rev-vdW-DF2's simulation at 75 °C, on each nm². Only the largest amounts are given.", "doses": [{"dose": "Ni(CO)4", "gases_given_off_less_taken_up": {"CO(g)": 2.4, "Ni(CO)4(g)": -0.66, "H2(g)": 0.15}, "left_after_its_purge": {"Ni*": 12, "NiCl2*": 3.6, "Ni(CO)*": 2.4, "Ni(CO)2*": 1.7, "H*": 1.2, "O*": 0.57}, "change_in_solids": {"Ni(s)": 0.9}}, {"dose": "AlCl3", "gases_given_off_less_taken_up": {"CO(g)": 0.18, "H2(g)": 0.12}, "left_after_its_purge": {"Ni*": 12, "NiCl2*": 3.6, "Ni(CO)*": 2.9, "Ni(CO)2*": 1.4, "H*": 0.98, "O*": 0.57}, "change_in_solids": {"Ni(s)": -0.16}}, {"dose": "H2", "gases_given_off_less_taken_up": {"H2(g)": -0.27, "CO(g)": 0.098}, "left_after_its_purge": {"Ni*": 12, "NiCl2*": 3.6, "Ni(CO)*": 3.1, "H*": 1.5, "Ni(CO)2*": 1.2, "O*": 0.57}, "change_in_solids": {"Ni(s)": -0.085}}]}, "simulated_window_up_to_400_°C": {"rev-vdW-DF2": "none", "r²SCAN+rVV10": "none", "optB88-vdW": "none", "RPBE": "none", "agreement": "No functional has one.", "rev-vdW-DF2, if every adsorbate crowds every other": "none", "rev-vdW-DF2, if a metal atom can join or leave the film with one halogen, as at a kink": "none", "self-limited growth, without the window's other conditions": {"rev-vdW-DF2": "none", "r²SCAN+rVV10": "none", "optB88-vdW": "none", "RPBE": "275 to 400 °C"}}}